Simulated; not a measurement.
{"formula": "V5Ge3", "space_group": "I4/mcm", "property": "relaxed structure and ground state", "method": {"name": "vdW-DF-cx", "program": "VASP 6.6.1", "in_general": "The crystal is relaxed with density functional theory in VASP, a plane-wave PAW code, using vdW-DF-cx, a nonlocal van der Waals functional, with spin. DFT starts from a learned potential's guess (PET-MAD or PET-OMat) where that lies near the starting structure, and from the starting structure too where the guess goes far. A few collinear magnetic orders are tried wherever a moment survives, and the relaxation keeps the starting symmetry unless such an order lowers it. All this is at 0 K, for perfectly ordered crystals, without zero-point energy, spin–orbit coupling or a Hubbard U. VASP gives the energies, forces and stresses, and our own optimiser moves the atoms and the cell, with the stress corrected for the finite cutoff."}, "values": {"volume_Å3_per_atom": 13.45, "density_g_per_cm3": 7.3, "formation_energy_eV_per_atom": -0.426, "band_gap_eV": 0.0, "magnetic_order": "none"}, "structure": {"cell": {"a": 9.483, "c": 4.785}, "sites": [["V", "4b", 0, 0.5, 0.25], ["V", "16k", 0.0757, 0.2288, 0], ["Ge", "4a", 0, 0, 0.25], ["Ge", "8h", 0.1659, 0.6659, 0]], "relaxed_in": "vdW-DF-cx", "starting_structure": "a calculated one from the Materials Project", "before_relaxation": {"space_group": "I4/mcm", "cell": {"a": 9.576, "c": 4.853}, "sites": [["V", "4b", 0, 0.5, 0.25], ["V", "16k", 0.0749, 0.2286, 0], ["Ge", "4a", 0, 0, 0.25], ["Ge", "8h", 0.1664, 0.6664, 0]]}}, "notes_on_the_results": {"notes": ["Relaxed V₅Ge₃: space group I4/mcm, 16 atoms in the primitive cell, 13.45 Å³ per atom, 7.30 g/cm³", "Neighbours: V1 has 10 V (2 at 2.39 and 8 at 2.93 Å) and 4 Ge at 2.53 Å. V2 has 6 Ge at 2.50 to 2.73 Å and 9 V at 2.62 to 3.23 Å. Ge1 has 2 Ge at 2.39 Å and 8 V at 2.58 Å. Ge2 has 10 V at 2.50 to 2.73 Å.", "Formation energy: −0.426 eV per atom, from bcc V (space group Im-3m) and Ge (space group Fd-3m).", "Magnetism: no moments. No lower state came from starting with parallel or opposed spins.", "Band gap (vdW-DF-cx): none, so it is a metal. The density of states at the Fermi level, averaged over about 0.1 eV, is 0.59 per eV per atom."]}, "run_times": {"this_calculation": ["VASP, vdW-DF-cx single point, 16 runs: from 74 s (16 atoms, 24 k-points, spin-polarised, light settings) to 19 min (32 atoms, 80 k-points, spin-polarised, light settings) on 32 vCPUs, summing to 1.7 h.", "The learned potential PET-OMat, finite-difference Hessian to precondition DFT's relaxation (16 atoms): 12 s on 4 vCPUs (Intel Xeon).", "VASP, vdW-DF-cx relaxation (16 atoms, 96 k-points, 4 steps): 6.4 min on 32 vCPUs (Intel Xeon).", "VASP, vdW-DF-cx single point with band energies (16 atoms, 256 k-points, bands at 82 k-points): 11 min on 32 vCPUs (Intel Xeon).", "Together these used 65 vCPU-hours."]}}